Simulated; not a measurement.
{"formula": "FeAl2(PO4)3", "space_group": "P1", "property": "orbital make-up of the electronic states", "method": {"name": "r²SCAN+U (U = 2.5 eV on Fe), with Löwdin's projections of the states", "program": "our DFT code", "known_error": "In our tests on eleven compounds of Cr to Ni, VASP's U, which acts on other orbitals than our DFT code's, gave the d states 1 to 9 points more of the valence edge, in one made the lowest empty state another band's, and moved the d states' centre up by up to 0.4 eV and the anion's p down by up to 0.6 in the five where those were compared, while another choice of orbitals often changes a share by 10 to 60% of itself."}, "notes": ["Our DFT code projects the states on free atoms' orbitals, made orthogonal by Löwdin's method, and our own script averages over energy, so counts and shares are approximate.", "A shell's centre is the mean energy of the middle 80% of its filled states, over all its element's atoms, and its marks are the means around their 10% and 90% points. Its count includes its share of the bonds, so a formally empty shell has one too.", "What a shell has below the lowest energy that is counted, as in the 2s bands of N, O and F, is left out, so its count can be short.", "Energies are from the valence-band top, and states are counted down to −12 eV. A shell may have gaps between its marks, so its centre is a mean and needn't be a level. Weight in a distant band can pull a mark far out, and the centre too.", "The U lowers the filled states of the shell that it acts on and raises the empty ones, so these figures depend on its size.", "The shares of the highest filled and the lowest empty state are means over any states that are degenerate with them. Those within 0.3 eV can differ, since a flatter band nearby can outweigh that state.", "The rest of the states lies in shells that aren't named, such as most elements' outer s, or in no orbital, as between the atoms. Most metals' empty p shells aren't projected on, so their neighbours' counts and shares take in part of that weight.", "The remaining notes are on the crystal's structure and ground state.", "In our tests on oxides, the gap in r²SCAN with a U missed measured ones by 0.5 eV on average, and was about as often too wide as too narrow.", "r²SCAN+U can choose the wrong magnetic order, or give one to a crystal that really has none."], "values": {"filled_shells": {"Fe 3d": {"electrons_per_atom": 5.7, "centre_eV": -5.03, "lower_mark_eV": -7.2, "upper_mark_eV": -1.3}, "Al 3p": {"electrons_per_atom": 0.7, "centre_eV": -4.47, "lower_mark_eV": -7.6, "upper_mark_eV": -1.6}, "P 3p": {"electrons_per_atom": 1.0, "centre_eV": -5.11, "lower_mark_eV": -6.6, "upper_mark_eV": -2.3}, "O 2p": {"electrons_per_atom": 5.1, "centre_eV": -2.7, "lower_mark_eV": -6.7, "upper_mark_eV": -0.4}}, "shares_within_0.3_eV_of_the_valence_band_top_percent": {"O 2p": 94, "Fe 3d": 4, "the rest": 1}, "shares_within_0.3_eV_of_the_conduction_band_bottom_percent": {"Fe 3d": 87, "O 2p": 11, "P 3p": 1, "the rest": 1}, "shares_of_the_highest_filled_state_percent": {"O 2p": 92, "Fe 3d": 6, "the rest": 1}, "shares_of_the_lowest_empty_state_percent": {"Fe 3d": 86, "O 2p": 12, "P 3p": 1, "the rest": 1}}, "structure": {"cell": {"a": 5.046, "b": 7.031, "c": 15.166, "alpha": 90.06, "beta": 89.86, "gamma": 90.09}, "sites": [["Fe", "1a", -0.0157, 0.0023, 0.0017], ["Fe", "1a", -0.0118, 1.001, 0.3374], ["Al", "1a", 0.0013, 0.9958, 0.6698], ["Al", "1a", 0.6008, 0.4977, 0.4687], ["Al", "1a", 0.6036, 0.4999, 0.7972], ["Al", "1a", 0.6049, 0.5019, 0.1324], ["P", "1a", 0.1031, 0.7458, 0.5079], ["P", "1a", 0.1057, 0.7471, 0.8332], ["P", "1a", 0.1074, 0.7475, 0.1702], ["P", "1a", 0.4846, 0.2583, 0.2995], ["P", "1a", 0.481, 0.2575, 0.9645], ["P", "1a", 0.5005, 0.2438, 0.632], ["O", "1a", 0.0372, 0.9238, 0.7791], ["O", "1a", 0.0387, 0.9282, 0.1186], ["O", "1a", 0.0387, 0.9237, 0.4537], ["O", "1a", 0.0656, 0.7957, 0.6053], ["O", "1a", 0.0681, 0.7942, 0.9311], ["O", "1a", 0.069, 0.7888, 0.2686], ["O", "1a", 0.1876, 0.2173, 0.3103], ["O", "1a", 0.1833, 0.2188, 0.975], ["O", "1a", 0.2125, 0.1844, 0.6462], ["O", "1a", 0.3902, 0.6867, 0.4919], ["O", "1a", 0.3941, 0.6918, 0.8166], ["O", "1a", 0.3958, 0.6934, 0.153], ["O", "1a", 0.5399, 0.3019, 0.5359], ["O", "1a", 0.5422, 0.3146, 0.2042], ["O", "1a", 0.5398, 0.3133, 0.8692], ["O", "1a", 0.5652, 0.4147, 0.6905], ["O", "1a", 0.5639, 0.4207, 0.025], ["O", "1a", 0.5654, 0.4226, 0.36], ["O", "1a", 0.6303, 0.0741, 0.9873], ["O", "1a", 0.6358, 0.0758, 0.3223], ["O", "1a", 0.6789, 0.075, 0.6538], ["O", "1a", 0.9231, 0.5794, 0.4829], ["O", "1a", 0.9282, 0.5794, 0.8081], ["O", "1a", 0.9299, 0.5814, 0.1425]], "relaxed_in": "r²SCAN+U (U = 2.5 eV on Fe)", "starting_structure": "a calculated one from the Materials Project"}, "ground_state": {"method": "r²SCAN+U", "program": "our DFT code", "energy_above_hull_meV_per_atom": 15, "magnetic_order": "antiferromagnetic"}, "run_times": {"this_property": ["Our DFT code, r²SCAN+U single point with density of states (72 atoms, 3×3×3 k-mesh, 196-point k-mesh for the density of states, spin-polarised): 15 min on 16 vCPUs (AMD EPYC)."]}}